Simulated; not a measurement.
{"formula": "Cs2AcCo2O6", "space_group": "R-3m", "property": "relaxed structure and formation energy", "method": {"name": "r²SCAN+U (U = 2.3 eV on Co)", "program": "dft", "known_error": "On oxides and halides with a U in our tests, it missed measured formation enthalpies by 0.03 eV per atom and volumes by 1% on average."}, "notes": ["The values with spin–orbit coupling rest on a further run, with no atom moved and the spins started along c. All the others leave it out.", "The hull is built from a list of measured and predicted phases of these elements, in the same method. Most of those were relaxed by a learned potential and then loosely by DFT, which in a few left the potential's cell as it was.", "The energies of the metals with a U, and of O₂, F₂ and Cl₂, each have a shift that is fitted to measured formation enthalpies.", "The states at the Fermi level are averaged over about 0.1 eV.", "The formation energy is relative to bcc Cs, Co's fitted energy, fcc Ac and O₂'s fitted energy.", "Our list of phases has no other structure of this formula, so none was compared.", "Actinium has no stable isotope, so this crystal is radioactive.", "r²SCAN+U can choose the wrong magnetic order, or give one to a crystal that really has none."], "caution": "Some of these results are doubtful; see the notes after them.", "structure": {"cell": {"a": 6.334, "c": 19.769}, "sites": [["Cs", "6c", 0, 0, 0.2108], ["Co", "6c", 0, 0, 0.413], ["Ac", "3a", 0, 0, 0], ["O", "18h", 0.1574, 0.8426, 0.5879]], "relaxed_in": "r²SCAN+U (U = 2.3 eV on Co)", "before_relaxation": {"source": "a calculated one from the Alexandria database", "space_group": "R-3m", "cell": {"a": 6.449, "c": 18.669}, "sites": [["Cs", "6c", 0, 0, 0.2209], ["Co", "6c", 0, 0, 0.4294], ["Ac", "3a", 0, 0, 0], ["O", "18h", 0.155, 0.845, 0.5857]]}}, "values": {"formation_energy_eV_per_atom": -1.784, "energy_above_hull_meV_per_atom": 136, "band_gap_eV": 0.0, "states_at_fermi_level_per_eV_per_atom": 0.4, "unenhanced_sommerfeld_coefficient_mJ_per_K2_per_mol_of_atoms": 0.94, "density_g_per_cm3": 5.13, "volume_Å3_per_atom": 20.81, "magnetic_order": "antiferromagnetic", "kind_of_order_is_decided_in_this_method": false, "net_moment_μB_per_formula_unit": 0.0, "formation_energy_with_spin_orbit_eV_per_atom": -1.785, "band_gap_with_spin_orbit_eV": 0.0, "states_at_fermi_level_with_spin_orbit_per_eV_per_atom": 0.38, "dimensions_of_bonding": 3, "is_polar": false, "nearest_neighbours_Å": {"Co–O": 1.73, "Ac–O": 2.48, "Cs–O": 3.25}, "neighbours": {"Cs": "9 O (3 at 3.25 and 6 at 3.28 Å)", "Co": "3 O at 1.73 Å [CoO₃ trigonal plane]", "Ac": "6 O at 2.48 Å [AcO₆ octahedron, angles 85 to 95°]", "O": "1 Co at 1.73 Å, 1 Ac at 2.48 Å and 3 Cs (1 at 3.25 and 2 at 3.28 Å)"}, "shortest_distances_of_other_pairs_Å": {"Co–Co": 3.44, "Cs–Co": 3.75, "Co–Ac": 3.98}, "lowest_mixture_of_other_formulas": [{"formula": "Cs2CoO3", "space_group": "Cmce", "share_of_atoms": 0.545, "formation_energy_eV_per_atom": -1.397, "structure_is_from": "the Materials Project"}, {"formula": "AcCoO3", "space_group": "C2/c", "share_of_atoms": 0.455, "formation_energy_eV_per_atom": -2.548, "structure_is_by_analogy": true}], "energy_above_that_mixture_meV_per_atom": 136}, "notes_on_the_results": {"notes": ["DFT reaches this structure both by itself and after a learned potential has taken the relaxation's first steps. No distortion of lower symmetry was looked for, except any that an order of spins or orbitals brings, so the crystal may be unstable against one.", "Through its 3 O, Co shares corners with 3 Ac. Through its 6 O, Ac shares corners with 6 Co. That count leaves out Cs.", "The magnetic order is undecided, since the lowest states are too close to rank with confidence.", "In its magnetic order, a distortion strains the crystal by up to 1.2% and shifts atoms by up to 0.06 Å, which is averaged out in the structure that is given.", "Occupations of the d shells' natural orbitals, out of 1 for each spin, with U = 2.3 eV on Co: Co, majority 1.00 × 2, 0.99, 0.97, 0.88 and minority 0.94, 0.40 × 2, 0.23, 0.21.", "The electrons with a U may settle in several states, and this is the lowest that a search found in this cell.", "Any gap is under 0.05 eV. Its Fermi level lies about 0.2 eV below a gap of about 1.7 eV, with 2 holes between them for every 22 atoms.", "The crystal comes out as a metal with its U, which suits insulators: a U favours moments, and an order of charges or orbitals that would open a gap can be missed."]}, "run_times": {"relaxation_and_ground_state": ["The learned potential PET-OMat, first guess at the structure, which DFT may not use (11 atoms): 9 s on 4 vCPUs (Intel Xeon).", "r²SCAN+U single point, 52 runs: from 16 s (11 atoms, 4×4×4 k-mesh, light settings) to 5.6 min (11 atoms, 45 k-points, spin-polarised) on 4 vCPUs (Intel Xeon), summing to 77 min.", "r²SCAN+U single point, 37 runs (spin-polarised): from 11 s (22 atoms, 32 k-points, light settings) to 2.6 min (22 atoms, 200 k-points) on 16 vCPUs, summing to 26 min.", "r²SCAN+U search for the lowest filling of the orbitals, 5 runs (spin-polarised, light settings): from 43 s to 3.7 min (both of those: 22 atoms, 9 k-points) on 4 vCPUs (Intel Xeon), summing to 11 min.", "r²SCAN+U relaxation, 20 runs: from 42 s (11 atoms, 180 k-points, 2 steps) to 6.6 min (22 atoms, 50 k-points, spin-polarised, 15 steps) on 16 vCPUs, summing to 64 min.", "r²SCAN+U relaxation (11 atoms, 50 k-points, spin-polarised, 4 steps): 94 s on 4 vCPUs (Intel Xeon).", "r²SCAN+U single point with band energies (22 atoms, 200 k-points, bands at 170 k-points, spin-polarised): 4.8 min on 16 vCPUs (Intel Xeon).", "r²SCAN+U single point with density of states (22 atoms, 50 k-points, 400-point k-mesh for the density of states, spin-polarised): 2.4 min on 16 vCPUs (Intel Xeon).", "r²SCAN+U+SOC single point with density of states (22 atoms, 50 k-points, 400-point k-mesh for the density of states): 43 min on 16 vCPUs (Intel Xeon).", "Together these used 43 vCPU-hours."]}}